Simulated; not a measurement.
{"formula": "Bi2Ge3S6", "space_group": "C2/m", "property": "dielectric response", "method": {"name": "r²SCAN perturbation theory, at 0 K", "program": "dft", "known_error": "In our tests of r²SCAN on salts of Pb or Bi, without spin–orbit coupling, the electronic permittivity was typically 26% too low where it was over 10 (6 crystals)."}, "notes": ["The indices and the reflectance, at normal incidence, hold well below the gap and above the vibrations, and the polarisability is by Clausius and Mossotti's relation. A single permittivity is a mean over directions, and the single index and the reflectance follow from the mean electronic permittivity. The principal indices are listed lowest first, and the birefringence is their spread.", "Tensors have x along a and y in the plane of a and b, and a Born tensor is that of the atom at its site's listed position, with a row for each direction of the field. An element's sites are numbered in the structure's order.", "The listed frequencies are harmonic, at Γ and transverse, with each degenerate set given once, and a negative one is imaginary. Stability away from Γ wasn't calculated.", "The remaining notes are on the crystal's structure and ground state.", "The ground state's two gaps alone don't show whether spin–orbit coupling has inverted the bands.", "Without spin–orbit coupling, the gap in r²SCAN of a compound of Pb, Bi or Po can be far wider than the real one, as it is in PbTe and Bi₂Te₃.", "With spin–orbit coupling a gap in r²SCAN is usually too narrow, unless the bands are inverted, so it needn't be nearer the real one than the gap without."], "caution": "Some of these results are doubtful; see the notes after them.", "values": {"static_permittivity": null, "electronic_permittivity": 13.5, "ionic_permittivity": null, "refractive_index": 3.68, "principal_refractive_indices": [3.521, 3.685, 3.828], "birefringence": 0.307, "reflectance_below_the_gap": 0.328, "electronic_polarisability_Å3_per_formula_unit": 51.3, "static_permittivity_tensor": null, "electronic_permittivity_tensor": [[13.4, 0, 0.5], [0, 14.7, 0], [0.5, 0, 12.6]], "born_charges_e": [{"site": "Bi1", "mean": 5.31, "tensor": [[5.85, 0, -1.76], [0, 5.81, 0], [-1.92, 0, 4.28]]}, {"site": "Bi2", "mean": 5.16, "tensor": [[6.12, 0, 1.07], [0, 6.09, 0], [0.07, 0, 3.28]]}, {"site": "Ge1", "mean": 3.76, "tensor": [[2.96, 0, 0.98], [0, 4.31, 0], [1.24, 0, 4.01]]}, {"site": "Ge2", "mean": 2.74, "tensor": [[1.91, 0, 0.18], [0, 2.91, 0], [-0.64, 0, 3.39]]}, {"site": "Ge3", "mean": 3.96, "tensor": [[3.82, 0, 1.21], [0, 5.43, 0], [1.7, 0, 2.62]]}, {"site": "S1", "mean": -4.52, "tensor": [[-4.47, 0, -0.12], [0, -4.25, 0], [0, 0, -4.84]]}, {"site": "S2", "mean": -4.64, "tensor": [[-3.8, 0, 0.34], [0, -5.02, 0], [0.28, 0, -5.12]]}, {"site": "S3", "mean": -3.01, "tensor": [[-2.17, 0, 0.1], [0, -3.1, 0], [0.42, 0, -3.76]]}, {"site": "S4", "mean": -4.17, "tensor": [[-4.34, 0, -1.42], [0, -4.77, 0], [-0.86, 0, -3.4]]}, {"site": "S5", "mean": -3.57, "tensor": [[-3.69, 0, -0.06], [0, -4.45, 0], [0.28, 0, -2.55]]}, {"site": "S6", "mean": -2.59, "tensor": [[-3.19, 0, 0.32], [0, -3.51, 0], [0.19, 0, -1.06]]}, {"site": "S7", "mean": -3.01, "tensor": [[-3.12, 0, -0.73], [0, -4.09, 0], [-0.62, 0, -1.82]]}], "infrared_active_frequencies_cm-1": [-78, -28, 16, 22, 34, 45, 60, 64, 68, 84, 92, 94, 107, 119, 119, 136, 148, 163, 172, 175, 177, 191, 221, 225, 230, 236, 246, 251, 260, 266, 271, 289, 295], "permittivity_that_each_adds": null, "other_optical_frequencies_cm-1": [20, 24, 44, 48, 51, 55, 56, 64, 66, 68, 80, 93, 104, 119, 136, 140, 147, 155, 166, 175, 202, 222, 232, 234, 246, 261, 264, 268, 292, 296], "highest_polar_longitudinal_frequency_cm-1": 298}, "structure": {"cell": {"a": 13.635, "b": 3.889, "c": 20.091, "beta": 91.48}, "sites": [["Bi", "4i", 0.1112, 0, 0.3773], ["Bi", "4i", 0.3577, 0, 0.0502], ["Ge", "4i", 0.0734, 0, 0.1273], ["Ge", "4i", 0.2113, 0, 0.7411], ["Ge", "4i", 0.3851, 0, 0.4411], ["S", "2a", 0, 0, 0], ["S", "2c", 0, 0, 0.5], ["S", "4i", 0.1702, 0, 0.2505], ["S", "4i", 0.2244, 0, 0.6186], ["S", "4i", 0.2635, 0, 0.9087], ["S", "4i", 0.4813, 0, 0.343], ["S", "4i", 0.4697, 0, 0.1617]], "relaxed_in": "r²SCAN", "starting_structure": "a guess, made by putting other elements into another crystal's structure, and relaxing or resizing it with learned potentials"}, "ground_state": {"method": "r²SCAN", "program": "dft", "energy_above_hull_meV_per_atom": 99, "magnetic_order": "none"}, "notes_on_the_results": {"notes": ["The least direct gap is only 0.56 eV in r²SCAN, whose gaps are usually too narrow, and spin–orbit coupling is left out, so the electronic permittivity and the figures that follow from it may be far off.", "The static permittivity is too unsure to count as a result. A vibration at Γ is imaginary, at 78i cm⁻¹, so in r²SCAN the crystal would distort, unless zero-point motion or heat holds it. The ions' response holds only at a minimum. Moving the atoms along the vibration at 78i cm⁻¹ would lower the space group to C2. From the electrons and the real vibrations alone, the static permittivity would be 59.8 along b, and from 37.1 to 169 in the plane of a and c, with a mean of 88.8. That leaves out a polar vibration that came out imaginary or at zero, so a real crystal's value may be far higher for a field along that vibration's dipole.", "The lowest optical vibration's kinetic energy is 67% Ge and 32% S, and the highest one's 72% S and 26% Ge.", "By site, the lowest vibration's kinetic energy is 61% Ge3, 17% S2 and 11% S4.", "Spin–orbit coupling more than halves the gap in r²SCAN, so these values, which leave it out, may be far off.", "The structure's symmetry forbids piezoelectricity."]}, "run_times": {"this_property": ["r²SCAN DFPT Γ-point phonons, permittivity and Born charges with their ground state (22 atoms, 80 k-points, 270-point k-mesh for the density and further k-points of its own for the field's response): 8.4 min on 16 vCPUs (AMD EPYC)."]}}